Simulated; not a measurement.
{"property": "adsorption energy", "adsorbate": "AlMe2(OiPr)", "adsorbate_name": "isopropoxodimethylaluminium", "adsorbate_formula": "C5H13AlO", "surface": "a free monolayer of MoS₂", "series": ["Adsorption of compounds of Al on a free monolayer of MoS₂, changing the ligands", "Adsorption of AlMe2(OiPr) on layered materials, changing the material"], "definition": "The energy of the slab with one adsorbate, less those of the relaxed clean slab and the free adsorbate, so that a negative one means binding. It has no zero-point, thermal or spin–orbit term.", "method": "Plane-wave PAW DFT, with a dipole correction and Gaussian smearing of 0.01 eV, extrapolated to none. r²SCAN+rVV10 relaxed the slabs at a cutoff of 570 eV with a shifted 2×2 mesh. rev-vdW-DF2, RPBE-D3, HSE06-D3 and ωB97M-V are self-consistent single points on those structures, at 510 eV (570 for ωB97M-V). D3 is the dftd3 library's, with zero damping for RPBE and Becke–Johnson damping for HSE06. The free adsorbate is in a box, at Γ, relaxed from a conformer that the learned potential OrbMol chose. The DFT code's cutoffs are the middle of a smooth edge, and its single points have its search for lower electronic states. The slab's runs have no spin, and that with the adsorbate was tested for a magnetic state.", "slab": "The sheet has the bulk crystal's lattice, and one atom is held so that it can't drift. Its cell has 32 S and 16 Mo, and one adsorbate on one side, which is 0.72 per nm².", "search": "The learned potential PET-MAD with D3 and another learned potential proposed poses from 240 starts and 48 further moves. DFT took a few steps in 10 trials, and went on to relax 4. The search was for the whole molecule, and didn't look for its reactions, whose products may lie much lower. Starts were put in contact, so a barrier may lie between the gas and a structure here.", "known_errors": "Against 9 measured energies of hydrocarbons, N₂ and CO on graphite or graphene, r²SCAN+rVV10 passed our check. It missed them by 0.01 eV on average (3% of their mean), and changes between like cases by 0.02 eV (7%). The other methods' errors in the energies were 6% in rev-vdW-DF2 and 6% in RPBE-D3. None of those adsorbates had Al, so this case counts as unchecked. In 76 adsorptions of molecules on silicon and, less often, its oxide and nitride, mostly weak ones, the mean differences from our values corrected to CCSD(T) were 8% (0.05 eV) for r²SCAN+rVV10, 10% for rev-vdW-DF2, 12% for ωB97M-V, 15% for RPBE-D3 and 17% for HSE06-D3. In 70 random cases, two searches that were at least as thorough as this one differed by over 0.05 eV in five (by up to 1.2 eV, or about 50%), and in a sixth only one of them found a minimum with the molecule whole. So a lower structure is missed in a few per cent or more. In 25 cases, 1.3 to 2 times the area moved the energy by 0.02 eV on average (1%), and 0.19 at most. In 27 cases on nine crystalline faces, a slab half as thick again moved it by 0.01 eV on average (1%) and 0.08 at most, but on rutile TiO₂(110) the thickness moved it by up to 0.3 eV (12%).", "notes": ["The energies count from a single molecule, but its vapour can be largely dimers or larger clusters, from which it would bind less strongly."], "adsorption_energy_eV": {"r²SCAN+rVV10": -0.68, "rev-vdW-DF2": -0.64, "RPBE-D3": -0.72, "HSE06-D3": -0.96, "ωB97M-V": -0.78}, "agreement": "The 5 functionals agree on the sign. They span 0.32 eV, or 47% of r²SCAN+rVV10's value.", "log10_of_the_desorption_rate_per_s": {"about": "Only an estimate, which takes the binding energy for the barrier. Its prefactor of 1e16 per second is assumed, and could be off by two or three powers of ten. Each 0.1 eV of error in the energy is about another, and r²SCAN+rVV10 mostly binds too strongly, so the true rate is probably higher, and may lie outside the range. A reaction may come first.", "150 °C": {"r²SCAN+rVV10": 8, "range_over_the_functionals": [5, 8]}, "300 °C": {"r²SCAN+rVV10": 10, "range_over_the_functionals": [8, 10]}}, "in_r²SCAN+rVV10": {"geometry": {"about": "A bond here is a distance within 0.4 Å of the sum of two covalent radii, or 0.3 Å with H, and a partial one within about 0.7 Å.", "binding": "Its Al is near enough to the surface's S for a long or partial bond.", "bonds_to_the_surface": {"adsorbate Al (which had bonds to 2 C and 1 O) to surface S (which had bonds to 3 Mo)": {"ang": [2.81], "bond_index_ICOBI": [0.25]}}, "height_of_its_lowest_Al_over_the_outermost_S_ang": 2.82, "its_most_changed_bonds_free_and_adsorbed_ang": {"Al–C": [[1.94, 1.95], [1.949, 1.955]]}, "angles_free_and_adsorbed_deg": {"at its bonded Al": [[116.4, 118.4, 125.2], [114.3, 120.6, 121.0]]}, "largest_move_in_the_slab_but_for_H_ang": {"S": 0.03}, "shortest_distance_to_its_periodic_images_ang": 5.78}, "parts_of_the_energy_eV": {"straining_the_slab": 0.01, "straining_the_adsorbate": 0.13, "between_its_periodic_images_without_the_slab": 0.0, "joining_the_two_in_those_shapes": -0.82}, "rVV10's_term_within_the_whole_eV": -0.48, "bader_charges_e": {"net_on_the_adsorbate's_atoms": 0.03, "at_its_closest_bonds_before_and_after": {"adsorbate Al (which had bonds to 2 C and 1 O)": [2.4, 2.41], "surface S (which had bonds to 3 Mo)": [-0.66, -0.78]}}, "dipole_of_the_free_adsorbate_debye": 0.88, "shift_of_the_vacuum_level_on_adsorption_eV": 0.09, "structure": {"about": "In Å, from the slab's nearest atom, with z along the outward normal.", "cell_ang": [[12.693, 0.0, 0.0], [-6.346, 10.992, 0.0], [0.0, 0.0, 27.0]], "adsorbate": ["Al -3.02 -0.06 2.83", "C -3.69 1.74 3.15", "H -4.74 1.86 2.88", "H -3.11 2.52 2.66", "H -3.62 1.93 4.23", "C -4.15 -1.62 3.18", "H -5.18 -1.49 2.83", "H -4.20 -1.76 4.27", "H -3.78 -2.56 2.77", "C -0.70 -2.12 4.17", "C -0.29 -1.12 3.10", "C 0.96 -0.36 3.49", "O -1.32 -0.19 2.84", "H 0.11 -2.83 4.37", "H -1.58 -2.69 3.86", "H -0.94 -1.60 5.10", "H -0.08 -1.69 2.18", "H 1.22 0.37 2.72", "H 0.80 0.18 4.43", "H 1.81 -1.04 3.63"], "nearest_atoms_of_the_slab": ["S 0.00 0.00 0.00", "S -3.18 -0.01 0.02", "S -1.60 -2.75 0.01", "S 1.58 -2.75 0.01", "S -4.78 -2.76 0.00", "S -4.78 2.75 0.01", "S -1.59 2.75 0.01", "S 3.16 0.00 0.01", "S -6.37 -0.01 0.01", "S 1.58 2.74 0.00", "Mo -0.01 -1.83 -1.55"]}}, "orbital_levels_from_the_vacuum_eV": {"about": "A thin slab's edges differ from a thick crystal's, and may be those of either face. An empty level within 1.2 eV of the vacuum is left out.", "r²SCAN+rVV10": {"clean_slab_over_the_whole_zone": {"highest_filled": -6.16, "lowest_empty": -4.4}, "free_adsorbate": {"highest_filled": -6.43}, "clean_slab_on_the_mesh": {"highest_filled": -6.19, "lowest_empty": -4.34}, "with_the_adsorbate_on_the_mesh": {"highest_filled": -6.22, "lowest_empty": -4.43, "shares_of_those_on_the_adsorbate": [0.89, 0.0]}}, "HSE06": {"clean_slab_over_the_whole_zone": {"highest_filled": -6.38, "lowest_empty": -4.23}, "free_adsorbate": {"highest_filled": -7.13}, "clean_slab_on_the_mesh": {"highest_filled": -6.44, "lowest_empty": -4.16}, "with_the_adsorbate_on_the_mesh": {"highest_filled": -6.57, "lowest_empty": -4.3, "shares_of_those_on_the_adsorbate": [0.02, 0.0]}}}, "runs_below": "They are those on the slab with its adsorbate, and any that ran out of memory. The references' had like inputs, and are left out with their warnings. The first steps were stopped after six on purpose, which the DFT code can call a failure.", "run_times": ["run in the DFT code that needed more memory: 39 s on 8 vCPUs (AMD EPYC).", "relaxations with a learned potential, and not DFT (68 atoms): 17 s on one shared H100.", "search for poses with the learned potential PET-MAD-S 1.6.0 and D3 (68 atoms): 849 s on 16 vCPUs (AMD EPYC).", "r²SCAN+rVV10 first steps from several poses in the DFT code, 3 runs (68 atoms): 389 to 840 s each on 8 vCPUs (AMD EPYC).", "r²SCAN+rVV10 relaxation, 4 runs (68 atoms): 74 to 680 s each on 8 vCPUs (AMD EPYC).", "r²SCAN+rVV10 single point, 2 runs (68 atoms): 713 to 981 s each on 8 vCPUs (AMD EPYC).", "rev-vdW-DF2 and RPBE single points (68 atoms): 82 s on 8 vCPUs (AMD EPYC).", "HSE06 single point (68 atoms): 22 s on one H200.", "ωB97M-V single point (68 atoms): 49 s on one H200."]}